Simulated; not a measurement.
{"formula": "RuRh3Ga4", "space_group": "P4/mmm", "property": "orbital make-up of the electronic states", "method": {"name": "r²SCAN, with Löwdin's projections of the states", "program": "our DFT code", "known_error": "In our tests on 61 crystals, our DFT code and VASP agreed within 0.05 eV on a centre and 1 point on a share nine times in ten, but another choice of orbitals often changes a share by 10 to 60% of itself, and typically moves a centre by 0.1 eV, or by 0.3 for an early metal's d and 0.7 for a metal's p."}, "notes": ["Our DFT code projects the states on free atoms' orbitals, made orthogonal by Löwdin's method, and our own script averages over energy, so counts and shares are approximate.", "A shell's centre is the mean energy of the middle 80% of its filled states, over all its element's atoms, and its marks are the means around their 10% and 90% points. Its count includes its share of the bonds, so a formally empty shell has one too.", "Energies are from the Fermi level, and states are counted down to −12 eV, or −17 for Ga 4s and Ga 4p. A shell may have gaps between its marks, so its centre is a mean and needn't be a level. Weight in a distant band can pull a mark far out, and the centre too.", "Densities of states are of both spins, and are converged to about 5%, except beside narrow peaks and in dips. Those at the Fermi level are averaged over about 0.1 eV, so beside a steep edge they take in its tail.", "The rest of the states lies in shells that aren't named, such as most elements' outer s, or in no orbital, as between the atoms. Most metals' empty p shells aren't projected on, so their neighbours' counts and shares take in part of that weight."], "structure": {"cell": {"a": 4.239, "c": 5.999}, "sites": [["Ru", "1a", 0, 0, 0], ["Rh", "1b", 0, 0, 0.5], ["Rh", "1c", 0.5, 0.5, 0], ["Rh", "1d", 0.5, 0.5, 0.5], ["Ga", "4i", 0, 0.5, 0.247]], "relaxed_in": "r²SCAN", "starting_structure": "a calculated one from the Alexandria database"}, "values": {"filled_shells": {"Ru 4d": {"electrons_per_atom": 7.6, "centre_eV": -2.39, "lower_mark_eV": -5.4, "upper_mark_eV": -0.9}, "Rh 4d": {"electrons_per_atom": 8.4, "centre_eV": -2.94, "lower_mark_eV": -5.5, "upper_mark_eV": -1.2}, "Ga 4s": {"electrons_per_atom": 1.0, "centre_eV": -7.99, "lower_mark_eV": -10.1, "upper_mark_eV": -5.0}, "Ga 4p": {"electrons_per_atom": 2.0, "centre_eV": -4.58, "lower_mark_eV": -8.6, "upper_mark_eV": -1.6}}, "states_at_the_fermi_level_per_eV_per_atom": 0.21, "mean_states_per_eV_per_atom_in_ranges_from_the_fermi_level": {"−1.5 to 0 eV": 0.61, "−0.3 to 0 eV": 0.23, "0 to 0.3 eV": 0.16, "0 to 1.5 eV": 0.39}, "shares_at_the_fermi_level_percent": {"Rh 4d": 53, "Ga 4p": 19, "Ru 4d": 16, "Ga 4s": 7, "the rest": 5}, "states_at_the_fermi_level_per_eV_per_atom_of_its_element": {"Ru 4d": 0.27, "Rh 4d": 0.29, "Ga 4s": 0.027, "Ga 4p": 0.077}}, "ground_state": {"method": "r²SCAN", "program": "our DFT code", "energy_above_hull_meV_per_atom": 0, "magnetic_order": "none"}, "notes_on_the_results": {"notes": ["Within 1.5 eV of the Fermi level the density of states, per eV and atom and averaged over about 0.1 eV, is highest (1.32) at the lower end of that range. Within 1.5 eV of the Fermi level it is lowest (0.15) at +0.20 eV."]}, "run_times": {"this_property": ["Our DFT code, r²SCAN single point with density of states (8 atoms, 486 k-points, 2,816-point k-mesh for the density of states): 17 s on 16 vCPUs (AMD EPYC)."]}}